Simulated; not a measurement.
{"formula": "Bi2Te3", "space_group": "R3m", "property": "electronic permittivity and Born charges", "method": {"name": "HSE06 perturbation theory, with the ions held, on the structure from r²SCAN+rVV10", "program": "dft", "known_error": "In our tests of HSE06 on 19 crystals without moments, the electronic permittivity was typically 2% from the measured one, and at worst 35% too low."}, "notes": ["The indices and the reflectance, at normal incidence, hold well below the gap and above the vibrations, and the polarisability is by Clausius and Mossotti's relation. A single permittivity is a mean over directions, and the single index and the reflectance follow from the mean electronic permittivity. The principal indices are listed lowest first, and the birefringence is their spread.", "Tensors have x along a and y in the plane of a and b, and a Born tensor is that of the atom at its site's listed position, with a row for each direction of the field. An element's sites are numbered in the structure's order.", "The structure's stability wasn't tested in HSE06.", "The remaining notes are on the crystal's structure and ground state.", "The ground state's two gaps alone don't show whether spin–orbit coupling has inverted the bands.", "Without spin–orbit coupling, the gap in r²SCAN+rVV10 of a compound of Pb, Bi or Po can be far wider than the real one, as it is in PbTe and Bi₂Te₃.", "With spin–orbit coupling a gap in r²SCAN+rVV10 is usually too narrow, unless the bands are inverted, so it needn't be nearer the real one than the gap without."], "caution": "Some of these results are doubtful; see the notes after them.", "structure": {"cell": {"a": 4.371, "c": 32.132}, "sites": [["Bi", "3a", 0, 0, 0], ["Bi", "3a", 0, 0, 0.13], ["Te", "3a", 0, 0, 0.2799], ["Te", "3a", 0, 0, 0.5169], ["Te", "3a", 0, 0, 0.7318]], "relaxed_in": "r²SCAN+rVV10", "starting_structure": "a calculated one from the Alexandria database"}, "values": {"electronic_permittivity": 18.3, "refractive_index": 4.28, "principal_refractive_indices": [3.793, 4.501, 4.501], "birefringence": 0.708, "reflectance_below_the_gap": 0.386, "electronic_polarisability_Å3_per_formula_unit": 36.1, "electronic_permittivity_tensor": [[20.3, 0, 0], [0, 20.3, 0], [0, 0, 14.4]], "born_charges_e": [{"site": "Bi1", "mean": 4.96, "tensor": [[6.05, 0, 0], [0, 6.05, 0], [0, 0, 2.77]]}, {"site": "Bi2", "mean": 4.9, "tensor": [[5.94, 0, 0], [0, 5.94, 0], [0, 0, 2.83]]}, {"site": "Te1", "mean": -2.61, "tensor": [[-3.62, 0, 0], [0, -3.62, 0], [0, 0, -0.58]]}, {"site": "Te2", "mean": -2.79, "tensor": [[-3.7, 0, 0], [0, -3.7, 0], [0, 0, -0.97]]}, {"site": "Te3", "mean": -4.47, "tensor": [[-4.67, 0, 0], [0, -4.67, 0], [0, 0, -4.06]]}]}, "measured": ["Measured on Bi2Te3 (R-3m): electronic permittivity 50 (along c).", "Measured on Bi2Te3 (R-3m): electronic permittivity 50 (single crystal, along c, infrared optics).", "Measured on Bi2Te3 (phase not stated): refractive index 9.2 (mean over infrared transmission region).", "Measured on Bi2Te3 (R-3m): refractive index 9 (at 15000 nm)."], "ground_state": {"method": "r²SCAN+rVV10", "program": "dft", "energy_above_hull_meV_per_atom": 10, "magnetic_order": "none"}, "notes_on_the_results": {"notes": ["Those differ slightly, which adds to the error of any difference between the runs, and can by itself fail a check.", "The field's first k-mesh was too coarse, so HSE06's response is from a finer one.", "Where the gap without exact exchange is narrow or closed, as it is here, HSE06's electronic permittivity can be far off. In our test on PbS, as HSE06 relaxed it, it was 24% too low.", "Spin–orbit coupling more than halves the gap in r²SCAN+rVV10, so these values, which leave it out, may be far off.", "The remaining notes are on the crystal's structure and ground state.", "The crystal lies 10 meV per atom above another structure of this formula, a measured one (COD 9012064) in space group R-3m."]}, "run_times": {"this_property": ["HSE06 single point (5 atoms, 50 k-points): 16 s on 16 vCPUs (AMD EPYC).", "HSE06 DFPT permittivity and Born charges with their ground state (5 atoms, 50 k-points): 8.3 min on 16 vCPUs (AMD EPYC).", "HSE06 DFPT permittivity and Born charges with their ground state (5 atoms, 256 k-points, further k-points of its own for the field's response): 5.0 min on 32 vCPUs (AMD EPYC).", "Together these used 4.9 vCPU-hours."]}}